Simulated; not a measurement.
{"material": "amorphous Sc₀.₅Si₀.₅O₁.₀₇N₀.₄₆ on 4H-SiC", "family": "amorphous insulators on GaN and silicon carbide", "design": {"channel": "4H-SiC", "host": "Sc", "guest": "Si", "share": 0.5, "nitrogen": 0.3}, "what": "one periodic stack of amorphous Sc₀.₅Si₀.₅O₁.₀₇N₀.₄₆ and 4H-SiC(0001), with two interfaces", "formula": "Sc22C120H24N24O53Si142", "method": "Quenched from the melt with the learned potential PET-MAD, and partly relaxed in r²SCAN with the channel's inner planes held. The barriers use this stack's line-up, HSE06 edges for the channel, and dielectric-dependent PBE0 edges for the vibrating glass. The channel is two mirrored halves, whose backs are capped with hydrogen and face each other across a gap.", "check_against_measurements": {"summary": "Barriers for holes were compared with 18 photoemission values from three groups, mostly of simple oxides on GaN. A change of insulator within one group's values was 0.63 eV off, against 1.03 eV for predicting no change, but among the metal oxides alone it was hardly better than predicting no change. Barriers for electrons failed the same check (1.6 eV off, no better than no change), and oxynitrides, the interface's own dipole and the other properties are unchecked.", "properties": {"barrier for holes": {"bar": "missed, with an error in a change of 0.63 eV, where 0.5 was allowed and predicting no change gives 1.03", "least_change_taken_as_resolved": "0.65 eV"}}, "failed": {"barrier for electrons": "an error in a change of 1.63 eV, against a bar of 0.50 and 1.60 for predicting no change"}}, "known_limit": "Against 12 measured cases on GaN and SiC, ten of this method's conduction edges were within about 0.8 eV, as often high as low. MgO's was about 3 eV too low, and that of an oxide of Al and Ti 1.5 eV too high. So a change in the barrier for electrons between insulators was no better than predicting none.", "caveats": ["By our own rule, a cell is partly crystallised if its cations' strongest Bragg peak is over half a perfect crystal's. Glassy ones have 0.15 to 0.4 of it, and some lie between.", "The hybrid's gaps of these glasses can miss those of real films by about 2 eV either way. Silica's is 9.9 eV against a measured 8.9 (Afanas'ev and Stesmans, 2000), and MgO's barriers on GaN are 2.3 eV for holes and 0.1 for electrons, against a measured 1.2 and 2.8 (Supardan and colleagues, 2019)."], "against_photoemission": "This very pair wasn't compared. In the check's SiO₂ on 4H-SiC, the insulator's conduction edge over the channel's valence edge is 0.13 eV above one group's measured value, and the barrier for holes is 0.88 eV above one group's measured value. Nitrogen moves the valence edge, and this design may miss by another amount.", "quench_ps": 13.8, "partly_crystallised": false, "strongest_bragg_peak_of_the_cations": 0.267, "barriers_ev": {"electrons": 1.023, "holes": 1.468}, "r2scan_gap_at_one_k_point_ev": 2.638, "largest_force_left_ev_angstrom": 0.057, "structure_from_learned_potential": {"lattice_angstrom": [[9.228, 5.328, 0.0], [-9.228, 5.328, 0.0], [0.0, 0.0, 46.299]], "sites_fractional": [["Si", 0.0007, 0.5038, 0.594], ["Si", 0.1712, 0.8341, 0.592], ["Si", 0.9981, 0.9976, 0.5914], ["Si", 0.1698, 0.3333, 0.5905], ["Si", 0.3317, 0.6652, 0.5913], ["Si", 0.3372, 0.1672, 0.5928], ["Si", 0.5036, 0.5029, 0.5925], ["Si", 0.6694, 0.832, 0.5912], ["Si", 0.5057, 0.0029, 0.5918], ["Si", 0.6661, 0.3322, 0.5925], ["Si", 0.8373, 0.6675, 0.5913], ["Si", 0.8327, 0.167, 0.5919], ["C", 0.1669, 0.666, 0.5778], ["C", 0.3381, 0.0018, 0.5791], ["C", 0.168, 0.1642, 0.5791], ["C", 0.3362, 0.5006, 0.578], ["C", 0.5009, 0.8336, 0.5791], ["C", 0.5002, 0.3346, 0.5789], ["C", 0.6691, 0.6653, 0.5776], ["C", 0.835, 0.0021, 0.578], ["C", 0.6683, 0.1673, 0.5775], ["C", 0.8339, 0.499, 0.5789], ["C", 0.004, 0.8353, 0.5777], ["C", 0.0013, 0.3353, 0.5796], ["Si", 0.1661, 0.6662, 0.5375], ["Si", 0.3342, 0.0004, 0.5378], ["Si", 0.1668, 0.1657, 0.5376], ["Si", 0.3341, 0.5003, 0.5374], ["Si", 0.5, 0.8336, 0.5377], ["Si", 0.5001, 0.3338, 0.5379], ["Si", 0.667, 0.6659, 0.5374], ["Si", 0.8336, 0.0004, 0.5374], ["Si", 0.6668, 0.1667, 0.5373], ["Si", 0.8335, 0.4998, 0.5379], ["Si", 0.0006, 0.8337, 0.5373], ["Si", 0.9998, 0.3342, 0.538], ["C", 0.1667, 0.5, 0.524], ["C", 0.3333, 0.8333, 0.524], ["C", 0.1667, 1.0, 0.524], ["C", 0.3333, 0.3333, 0.524], ["C", 0.5, 0.6667, 0.524], ["C", 0.5, 0.1667, 0.524], ["C", 0.6667, 0.5, 0.524], ["C", 0.8333, 0.8333, 0.524], ["C", 0.6667, 1.0, 0.524], ["C", 0.8333, 0.3333, 0.524], ["C", 0.0, 0.6667, 0.524], ["C", 0.0, 0.1667, 0.524], ["Si", 0.1667, 0.5, 0.4831], ["Si", 0.3333, 0.8333, 0.4831], ["Si", 0.1667, 1.0, 0.4831], ["Si", 0.3333, 0.3333, 0.4831], ["Si", 0.5, 0.6667, 0.4831], ["Si", 0.5, 0.1667, 0.4831], ["Si", 0.6667, 0.5, 0.4831], ["Si", 0.8333, 0.8333, 0.4831], ["Si", 0.6667, 1.0, 0.4831], ["Si", 0.8333, 0.3333, 0.4831], ["Si", 0.0, 0.6667, 0.4831], ["Si", 0.0, 0.1667, 0.4831], ["C", 0.1667, 0.6667, 0.4695], ["C", 0.3333, 0.0, 0.4695], ["C", 0.1667, 0.1667, 0.4695], ["C", 0.3333, 0.5, 0.4695], ["C", 0.5, 0.8333, 0.4695], ["C", 0.5, 0.3333, 0.4695], ["C", 0.6667, 0.6667, 0.4695], ["C", 0.8333, 0.0, 0.4695], ["C", 0.6667, 0.1667, 0.4695], ["C", 0.8333, 0.5, 0.4695], ["C", 0.0, 0.8333, 0.4695], ["C", 0.0, 0.3333, 0.4695], ["Si", 0.1667, 0.6667, 0.4287], ["Si", 0.3333, 0.0, 0.4287], ["Si", 0.1667, 0.1667, 0.4287], ["Si", 0.3333, 0.5, 0.4287], ["Si", 0.5, 0.8333, 0.4287], ["Si", 0.5, 0.3333, 0.4287], ["Si", 0.6667, 0.6667, 0.4287], ["Si", 0.8333, 0.0, 0.4287], ["Si", 0.6667, 0.1667, 0.4287], ["Si", 0.8333, 0.5, 0.4287], ["Si", 0.0, 0.8333, 0.4287], ["Si", 0.0, 0.3333, 0.4287], ["C", 1.0, 0.5, 0.4153], ["C", 0.1667, 0.8333, 0.4153], ["C", 0.0, 0.0, 0.4153], ["C", 0.1667, 0.3333, 0.4153], ["C", 0.3333, 0.6667, 0.4153], ["C", 0.3333, 0.1667, 0.4153], ["C", 0.5, 0.5, 0.4153], ["C", 0.6667, 0.8333, 0.4153], ["C", 0.5, 1.0, 0.4153], ["C", 0.6667, 0.3333, 0.4153], ["C", 0.8333, 0.6667, 0.4153], ["C", 0.8333, 0.1667, 0.4153], ["Si", 1.0, 0.5, 0.3744], ["Si", 0.1667, 0.8333, 0.3744], ["Si", 0.0, 0.0, 0.3744], ["Si", 0.1667, 0.3333, 0.3744], ["Si", 0.3333, 0.6667, 0.3744], ["Si", 0.3333, 0.1667, 0.3744], ["Si", 0.5, 0.5, 0.3744], ["Si", 0.6667, 0.8333, 0.3744], ["Si", 0.5, 1.0, 0.3744], ["Si", 0.6667, 0.3333, 0.3744], ["Si", 0.8333, 0.6667, 0.3744], ["Si", 0.8333, 0.1667, 0.3744], ["C", 0.1667, 0.6667, 0.3607], ["C", 0.3333, 0.0, 0.3607], ["C", 0.1667, 0.1667, 0.3607], ["C", 0.3333, 0.5, 0.3607], ["C", 0.5, 0.8333, 0.3607], ["C", 0.5, 0.3333, 0.3607], ["C", 0.6667, 0.6667, 0.3607], ["C", 0.8333, 0.0, 0.3607], ["C", 0.6667, 0.1667, 0.3607], ["C", 0.8333, 0.5, 0.3607], ["C", 0.0, 0.8333, 0.3607], ["C", 0.0, 0.3333, 0.3607], ["H", 0.1667, 0.6667, 0.3376], ["H", 0.3333, 0.0, 0.3376], ["H", 0.1667, 0.1667, 0.3376], ["H", 0.3333, 0.5, 0.3376], ["H", 0.5, 0.8333, 0.3376], ["H", 0.5, 0.3333, 0.3376], ["H", 0.6667, 0.6667, 0.3376], ["H", 0.8333, 0.0, 0.3376], ["H", 0.6667, 0.1667, 0.3376], ["H", 0.8333, 0.5, 0.3376], ["H", 0.0, 0.8333, 0.3376], ["H", 0.0, 0.3333, 0.3376], ["Si", 0.9961, 0.4973, 0.9987], ["Si", 0.1661, 0.8347, 0.9997], ["Si", 0.0005, 0.0018, 0.9992], ["Si", 0.1603, 0.3315, 0.0009], ["Si", 0.3298, 0.6683, 0.0013], ["Si", 0.3308, 0.1673, 0.9997], ["Si", 0.4934, 0.5059, 0.0003], ["Si", 0.6682, 0.8368, 0.0023], ["Si", 0.5023, 0.003, 0.9993], ["Si", 0.6637, 0.3475, 0.9966], ["Si", 0.829, 0.6695, 0.0002], ["Si", 0.8316, 0.1681, 0.0016], ["C", 0.1626, 0.6668, 0.0131], ["C", 0.334, 0.0011, 0.0129], ["C", 0.1661, 0.1678, 0.0135], ["C", 0.3273, 0.5004, 0.0139], ["C", 0.4986, 0.8359, 0.0137], ["C", 0.4961, 0.3374, 0.0127], ["C", 0.6635, 0.6678, 0.0147], ["C", 0.8352, 0.0036, 0.0144], ["C", 0.6651, 0.1746, 0.0119], ["C", 0.8321, 0.5032, 0.0125], ["C", 0.9987, 0.8342, 0.013], ["C", 0.9966, 0.3341, 0.0147], ["Si", 0.1654, 0.6665, 0.0542], ["Si", 0.3336, 0.0001, 0.0541], ["Si", 0.1667, 0.1668, 0.0543], ["Si", 0.3324, 0.4997, 0.0547], ["Si", 0.4996, 0.8341, 0.0546], ["Si", 0.4997, 0.3341, 0.0539], ["Si", 0.6662, 0.6665, 0.0549], ["Si", 0.8344, 0.0009, 0.0548], ["Si", 0.6662, 0.169, 0.0537], ["Si", 0.8328, 0.5, 0.0537], ["Si", 0.9996, 0.8333, 0.0541], ["Si", 0.9993, 0.3336, 0.0548], ["C", 0.1667, 0.5, 0.0679], ["C", 0.3333, 0.8333, 0.0679], ["C", 0.1667, 1.0, 0.0679], ["C", 0.3333, 0.3333, 0.0679], ["C", 0.5, 0.6667, 0.0679], ["C", 0.5, 0.1667, 0.0679], ["C", 0.6667, 0.5, 0.0679], ["C", 0.8333, 0.8333, 0.0679], ["C", 0.6667, 1.0, 0.0679], ["C", 0.8333, 0.3333, 0.0679], ["C", 0.0, 0.6667, 0.0679], ["C", 0.0, 0.1667, 0.0679], ["Si", 0.1667, 0.5, 0.1088], ["Si", 0.3333, 0.8333, 0.1088], ["Si", 0.1667, 1.0, 0.1088], ["Si", 0.3333, 0.3333, 0.1088], ["Si", 0.5, 0.6667, 0.1088], ["Si", 0.5, 0.1667, 0.1088], ["Si", 0.6667, 0.5, 0.1088], ["Si", 0.8333, 0.8333, 0.1088], ["Si", 0.6667, 1.0, 0.1088], ["Si", 0.8333, 0.3333, 0.1088], ["Si", 0.0, 0.6667, 0.1088], ["Si", 0.0, 0.1667, 0.1088], ["C", 0.1667, 0.6667, 0.1224], ["C", 0.3333, 0.0, 0.1224], ["C", 0.1667, 0.1667, 0.1224], ["C", 0.3333, 0.5, 0.1224], ["C", 0.5, 0.8333, 0.1224], ["C", 0.5, 0.3333, 0.1224], ["C", 0.6667, 0.6667, 0.1224], ["C", 0.8333, 0.0, 0.1224], ["C", 0.6667, 0.1667, 0.1224], ["C", 0.8333, 0.5, 0.1224], ["C", 0.0, 0.8333, 0.1224], ["C", 0.0, 0.3333, 0.1224], ["Si", 0.1667, 0.6667, 0.1632], ["Si", 0.3333, 0.0, 0.1632], ["Si", 0.1667, 0.1667, 0.1632], ["Si", 0.3333, 0.5, 0.1632], ["Si", 0.5, 0.8333, 0.1632], ["Si", 0.5, 0.3333, 0.1632], ["Si", 0.6667, 0.6667, 0.1632], ["Si", 0.8333, 0.0, 0.1632], ["Si", 0.6667, 0.1667, 0.1632], ["Si", 0.8333, 0.5, 0.1632], ["Si", 0.0, 0.8333, 0.1632], ["Si", 0.0, 0.3333, 0.1632], ["C", 1.0, 0.5, 0.1766], ["C", 0.1667, 0.8333, 0.1766], ["C", 0.0, 0.0, 0.1766], ["C", 0.1667, 0.3333, 0.1766], ["C", 0.3333, 0.6667, 0.1766], ["C", 0.3333, 0.1667, 0.1766], ["C", 0.5, 0.5, 0.1766], ["C", 0.6667, 0.8333, 0.1766], ["C", 0.5, 1.0, 0.1766], ["C", 0.6667, 0.3333, 0.1766], ["C", 0.8333, 0.6667, 0.1766], ["C", 0.8333, 0.1667, 0.1766], ["Si", 1.0, 0.5, 0.2175], ["Si", 0.1667, 0.8333, 0.2175], ["Si", 0.0, 0.0, 0.2175], ["Si", 0.1667, 0.3333, 0.2175], ["Si", 0.3333, 0.6667, 0.2175], ["Si", 0.3333, 0.1667, 0.2175], ["Si", 0.5, 0.5, 0.2175], ["Si", 0.6667, 0.8333, 0.2175], ["Si", 0.5, 1.0, 0.2175], ["Si", 0.6667, 0.3333, 0.2175], ["Si", 0.8333, 0.6667, 0.2175], ["Si", 0.8333, 0.1667, 0.2175], ["C", 0.1667, 0.6667, 0.2311], ["C", 0.3333, 0.0, 0.2311], ["C", 0.1667, 0.1667, 0.2311], ["C", 0.3333, 0.5, 0.2311], ["C", 0.5, 0.8333, 0.2311], ["C", 0.5, 0.3333, 0.2311], ["C", 0.6667, 0.6667, 0.2311], ["C", 0.8333, 0.0, 0.2311], ["C", 0.6667, 0.1667, 0.2311], ["C", 0.8333, 0.5, 0.2311], ["C", 0.0, 0.8333, 0.2311], ["C", 0.0, 0.3333, 0.2311], ["H", 0.1667, 0.6667, 0.2543], ["H", 0.3333, 0.0, 0.2543], ["H", 0.1667, 0.1667, 0.2543], ["H", 0.3333, 0.5, 0.2543], ["H", 0.5, 0.8333, 0.2543], ["H", 0.5, 0.3333, 0.2543], ["H", 0.6667, 0.6667, 0.2543], ["H", 0.8333, 0.0, 0.2543], ["H", 0.6667, 0.1667, 0.2543], ["H", 0.8333, 0.5, 0.2543], ["H", 0.0, 0.8333, 0.2543], ["H", 0.0, 0.3333, 0.2543], ["Si", 0.1226, 0.875, 0.696], ["Sc", 0.571, 0.6343, 0.8289], ["Sc", 0.9414, 0.6037, 0.879], ["O", 0.3273, 0.1494, 0.9641], ["O", 0.8432, 0.1726, 0.9652], ["Sc", 0.8674, 0.1767, 0.6981], ["Si", 0.4909, 0.264, 0.8314], ["O", 0.3173, 0.2202, 0.8326], ["Sc", 0.7136, 0.9308, 0.783], ["N", 0.778, 0.8915, 0.9039], ["O", 0.0291, 0.1702, 0.7327], ["O", 0.165, 0.9975, 0.6708], ["O", 0.3915, 0.8799, 0.8788], ["N", 0.0613, 0.9688, 0.8182], ["Si", 0.6216, 0.7217, 0.8991], ["O", 0.8032, 0.6597, 0.9649], ["O", 0.7844, 0.9705, 0.7201], ["N", 0.6803, 0.8216, 0.6271], ["O", 0.2013, 0.0643, 0.7684], ["O", 0.0148, 0.7101, 0.6779], ["O", 0.5242, 0.0147, 0.9631], ["Si", 0.4456, 0.044, 0.8857], ["O", 0.1217, 0.6178, 0.8948], ["O", 0.313, 0.5467, 0.6798], ["O", 0.8116, 0.1667, 0.6276], ["O", 0.5882, 0.2446, 0.7354], ["O", 0.383, 0.9426, 0.7578], ["O", 0.6117, 0.1202, 0.9055], ["O", 0.5142, 0.75, 0.9234], ["Si", 0.6877, 0.2985, 0.7045], ["O", 0.8818, 0.599, 0.7383], ["Sc", 0.1676, 0.1695, 0.6539], ["Si", 0.0605, 0.9281, 0.7818], ["O", 0.8082, 0.8015, 0.6747], ["Si", 0.6757, 0.1771, 0.6427], ["O", 0.6512, 0.5961, 0.9154], ["Si", 0.3356, 0.8284, 0.7312], ["Sc", 0.7607, 0.673, 0.7659], ["O", 0.0521, 0.169, 0.8528], ["Sc", 0.0816, 0.6624, 0.9359], ["O", 0.9029, 0.8083, 0.8643], ["Si", 0.4846, 0.6382, 0.7504], ["N", 0.9872, 0.7644, 0.9146], ["N", 0.6764, 0.4347, 0.689], ["O", 0.0396, 0.7629, 0.7786], ["Sc", 0.2584, 0.3832, 0.7056], ["N", 0.6817, 0.1729, 0.6792], ["Sc", 0.5047, 0.1742, 0.9422], ["N", 0.5332, 0.1821, 0.8603], ["N", 0.595, 0.4488, 0.8339], ["O", 0.0644, 0.2777, 0.6784], ["Sc", 0.4094, 0.1291, 0.7629], ["O", 0.328, 0.6518, 0.6268], ["O", 0.8991, 0.5395, 0.8375], ["Sc", 0.8061, 0.6478, 0.7006], ["Sc", 0.9419, 0.1303, 0.89], ["Sc", 0.0282, 0.2939, 0.7682], ["N", 0.6407, 0.6762, 0.7275], ["Sc", 0.331, 0.9711, 0.655], ["O", 0.3293, 0.6636, 0.9656], ["Si", 0.9934, 0.3219, 0.9511], ["O", 0.7975, 0.7035, 0.816], ["O", 0.5748, 0.8373, 0.6812], ["N", 0.497, 0.5307, 0.9628], ["N", 0.9941, 0.4757, 0.9616], ["N", 0.4753, 0.7846, 0.7345], ["Sc", 0.6772, 0.9715, 0.9389], ["Sc", 0.1523, 0.9914, 0.9377], ["Sc", 0.4961, 0.6854, 0.6522], ["O", 0.5221, 0.0218, 0.6289], ["O", 0.2949, 0.5143, 0.918], ["Si", 0.9457, 0.9864, 0.7337], ["O", 0.9783, 0.9871, 0.6281], ["Si", 0.1469, 0.1536, 0.8263], ["N", 0.6433, 0.3738, 0.959], ["O", 0.8091, 0.1976, 0.8639], ["N", 0.5207, 0.6725, 0.8688], ["Si", 0.8889, 0.8684, 0.8321], ["O", 0.7811, 0.408, 0.8907], ["N", 0.8186, 0.1732, 0.7835], ["O", 0.1361, 0.3231, 0.9656], ["O", 0.5068, 0.5082, 0.6286], ["O", 0.1001, 0.241, 0.8028], ["N", 0.01, 0.8899, 0.7185], ["Si", 0.4025, 0.597, 0.9439], ["O", 0.6796, 0.8524, 0.9677], ["Si", 0.0266, 0.6308, 0.7569], ["N", 0.6531, 0.311, 0.629], ["Si", 0.6532, 0.5372, 0.9486], ["O", 0.0146, 0.0024, 0.9645], ["Sc", 0.3375, 0.6719, 0.8879], ["O", 0.0578, 0.0355, 0.9027], ["N", 0.8969, 0.9137, 0.7681], ["Si", 0.7011, 0.2478, 0.8785], ["Si", 0.0128, 0.6832, 0.642], ["O", 0.3499, 0.0697, 0.91], ["N", 0.0087, 0.5265, 0.6313], ["O", 0.5177, 0.2083, 0.7998], ["O", 0.3384, 0.2941, 0.6801], ["Sc", 0.1521, 0.4723, 0.651], ["Sc", 0.761, 0.3216, 0.7661], ["O", 0.9918, 0.4721, 0.7702], ["Si", 0.8288, 0.8264, 0.6408], ["N", 0.8629, 0.6909, 0.6283], ["Sc", 0.5309, 0.3699, 0.6556], ["N", 0.7803, 0.9388, 0.8251], ["O", 0.1707, 0.8352, 0.9638], ["O", 0.1787, 0.6842, 0.7404], ["O", 0.8388, 0.3159, 0.7222], ["N", 0.2906, 0.8891, 0.7001], ["O", 0.969, 0.2721, 0.918], ["N", 0.5688, 0.6851, 0.7835], ["N", 0.1726, 0.8259, 0.6288], ["O", 0.7533, 0.4889, 0.7863], ["Sc", 0.8825, 0.1637, 0.826], ["O", 0.3393, 0.4806, 0.7447], ["Si", 0.9265, 0.8657, 0.899], ["Si", 0.7651, 0.5291, 0.8205], ["Si", 0.6216, 0.8178, 0.7125], ["O", 0.3361, 0.1651, 0.629], ["O", 0.1725, 0.3281, 0.6259]]}, "structure_after_r2scan": {"lattice_angstrom": [[9.228, 5.328, 0.0], [-9.228, 5.328, 0.0], [0.0, 0.0, 46.299]], "sites_fractional": [["Si", 0.0009, 0.5025, 0.5938], ["Si", 0.1711, 0.8328, 0.5919], ["Si", 0.9978, 0.9963, 0.5914], ["Si", 0.1694, 0.3321, 0.5907], ["Si", 0.3317, 0.664, 0.5913], ["Si", 0.3369, 0.1659, 0.5927], ["Si", 0.5035, 0.5017, 0.5924], ["Si", 0.6702, 0.831, 0.5914], ["Si", 0.5057, 0.0013, 0.5916], ["Si", 0.666, 0.3303, 0.5926], ["Si", 0.8373, 0.6661, 0.5913], ["Si", 0.8327, 0.1657, 0.5918], ["C", 0.1672, 0.6652, 0.5778], ["C", 0.338, 0.0008, 0.5791], ["C", 0.1677, 0.1632, 0.5792], ["C", 0.3358, 0.4993, 0.5781], ["C", 0.5011, 0.8323, 0.5792], ["C", 0.5004, 0.3335, 0.579], ["C", 0.669, 0.6643, 0.5776], ["C", 0.835, 0.0012, 0.578], ["C", 0.6685, 0.166, 0.5775], ["C", 0.8336, 0.4976, 0.5789], ["C", 0.0036, 0.8343, 0.5777], ["C", 0.0012, 0.3339, 0.5796], ["Si", 0.1662, 0.666, 0.5376], ["Si", 0.3342, 0.0001, 0.5378], ["Si", 0.1667, 0.1655, 0.5377], ["Si", 0.334, 0.5, 0.5375], ["Si", 0.5, 0.8332, 0.5378], ["Si", 0.5001, 0.3337, 0.5379], ["Si", 0.667, 0.6656, 0.5374], ["Si", 0.8336, 0.0003, 0.5374], ["Si", 0.6669, 0.1665, 0.5373], ["Si", 0.8334, 0.4995, 0.5379], ["Si", 0.0007, 0.8335, 0.5374], ["Si", 0.9998, 0.334, 0.538], ["C", 0.1667, 0.5, 0.524], ["C", 0.3333, 0.8333, 0.524], ["C", 0.1667, 1.0, 0.524], ["C", 0.3333, 0.3333, 0.524], ["C", 0.5, 0.6667, 0.524], ["C", 0.5, 0.1667, 0.524], ["C", 0.6667, 0.5, 0.524], ["C", 0.8333, 0.8333, 0.524], ["C", 0.6667, 1.0, 0.524], ["C", 0.8333, 0.3333, 0.524], ["C", 0.0, 0.6667, 0.524], ["C", 0.0, 0.1667, 0.524], ["Si", 0.1667, 0.5, 0.4831], ["Si", 0.3333, 0.8333, 0.4831], ["Si", 0.1667, 1.0, 0.4831], ["Si", 0.3333, 0.3333, 0.4831], ["Si", 0.5, 0.6667, 0.4831], ["Si", 0.5, 0.1667, 0.4831], ["Si", 0.6667, 0.5, 0.4831], ["Si", 0.8333, 0.8333, 0.4831], ["Si", 0.6667, 1.0, 0.4831], ["Si", 0.8333, 0.3333, 0.4831], ["Si", 0.0, 0.6667, 0.4831], ["Si", 0.0, 0.1667, 0.4831], ["C", 0.1667, 0.6667, 0.4695], ["C", 0.3333, 0.0, 0.4695], ["C", 0.1667, 0.1667, 0.4695], ["C", 0.3333, 0.5, 0.4695], ["C", 0.5, 0.8333, 0.4695], ["C", 0.5, 0.3333, 0.4695], ["C", 0.6667, 0.6667, 0.4695], ["C", 0.8333, 0.0, 0.4695], ["C", 0.6667, 0.1667, 0.4695], ["C", 0.8333, 0.5, 0.4695], ["C", 0.0, 0.8333, 0.4695], ["C", 0.0, 0.3333, 0.4695], ["Si", 0.1667, 0.6667, 0.4287], ["Si", 0.3333, 0.0, 0.4287], ["Si", 0.1667, 0.1667, 0.4287], ["Si", 0.3333, 0.5, 0.4287], ["Si", 0.5, 0.8333, 0.4287], ["Si", 0.5, 0.3333, 0.4287], ["Si", 0.6667, 0.6667, 0.4287], ["Si", 0.8333, 0.0, 0.4287], ["Si", 0.6667, 0.1667, 0.4287], ["Si", 0.8333, 0.5, 0.4287], ["Si", 0.0, 0.8333, 0.4287], ["Si", 0.0, 0.3333, 0.4287], ["C", 1.0, 0.5, 0.4153], ["C", 0.1667, 0.8333, 0.4153], ["C", 0.0, 0.0, 0.4153], ["C", 0.1667, 0.3333, 0.4153], ["C", 0.3333, 0.6667, 0.4153], ["C", 0.3333, 0.1667, 0.4153], ["C", 0.5, 0.5, 0.4153], ["C", 0.6667, 0.8333, 0.4153], ["C", 0.5, 1.0, 0.4153], ["C", 0.6667, 0.3333, 0.4153], ["C", 0.8333, 0.6667, 0.4153], ["C", 0.8333, 0.1667, 0.4153], ["Si", 1.0, 0.5, 0.3744], ["Si", 0.1667, 0.8333, 0.3744], ["Si", 0.0, 0.0, 0.3744], ["Si", 0.1667, 0.3333, 0.3744], ["Si", 0.3333, 0.6667, 0.3744], ["Si", 0.3333, 0.1667, 0.3744], ["Si", 0.5, 0.5, 0.3744], ["Si", 0.6667, 0.8333, 0.3744], ["Si", 0.5, 1.0, 0.3744], ["Si", 0.6667, 0.3333, 0.3744], ["Si", 0.8333, 0.6667, 0.3744], ["Si", 0.8333, 0.1667, 0.3744], ["C", 0.1667, 0.6667, 0.3607], ["C", 0.3333, 0.0, 0.3607], ["C", 0.1667, 0.1667, 0.3607], ["C", 0.3333, 0.5, 0.3607], ["C", 0.5, 0.8333, 0.3607], ["C", 0.5, 0.3333, 0.3607], ["C", 0.6667, 0.6667, 0.3607], ["C", 0.8333, 0.0, 0.3607], ["C", 0.6667, 0.1667, 0.3607], ["C", 0.8333, 0.5, 0.3607], ["C", 0.0, 0.8333, 0.3607], ["C", 0.0, 0.3333, 0.3607], ["H", 0.1667, 0.6667, 0.3376], ["H", 0.3333, 0.0, 0.3376], ["H", 0.1667, 0.1667, 0.3376], ["H", 0.3333, 0.5, 0.3376], ["H", 0.5, 0.8333, 0.3376], ["H", 0.5, 0.3333, 0.3376], ["H", 0.6667, 0.6667, 0.3376], ["H", 0.8333, 0.0, 0.3376], ["H", 0.6667, 0.1667, 0.3376], ["H", 0.8333, 0.5, 0.3376], ["H", 0.0, 0.8333, 0.3376], ["H", 0.0, 0.3333, 0.3376], ["Si", 0.9959, 0.4956, 0.9986], ["Si", 0.1657, 0.8329, 0.9998], ["Si", 0.0003, 0.0002, 0.9992], ["Si", 0.16, 0.3298, 0.0009], ["Si", 0.33, 0.6668, 0.0011], ["Si", 0.3307, 0.1658, 0.9997], ["Si", 0.4935, 0.5044, 0.0004], ["Si", 0.6678, 0.8354, 0.0022], ["Si", 0.5019, 0.0013, 0.9995], ["Si", 0.6636, 0.3457, 0.9968], ["Si", 0.8285, 0.668, 0.0003], ["Si", 0.8311, 0.1664, 0.0016], ["C", 0.1629, 0.6654, 0.0129], ["C", 0.3336, 0.9997, 0.013], ["C", 0.1661, 0.1667, 0.0135], ["C", 0.327, 0.4991, 0.0138], ["C", 0.4982, 0.8341, 0.0137], ["C", 0.4959, 0.3359, 0.0127], ["C", 0.6634, 0.6669, 0.0147], ["C", 0.8347, 0.0021, 0.0143], ["C", 0.665, 0.1729, 0.0119], ["C", 0.8324, 0.5022, 0.0126], ["C", 0.9983, 0.8327, 0.013], ["C", 0.9962, 0.3324, 0.0147], ["Si", 0.1654, 0.6661, 0.0541], ["Si", 0.3335, 0.9997, 0.0541], ["Si", 0.1667, 0.1666, 0.0542], ["Si", 0.3323, 0.4994, 0.0546], ["Si", 0.4994, 0.8337, 0.0545], ["Si", 0.4994, 0.3338, 0.0539], ["Si", 0.6662, 0.6664, 0.0548], ["Si", 0.8344, 0.0006, 0.0547], ["Si", 0.6663, 0.1688, 0.0537], ["Si", 0.8329, 0.4997, 0.0537], ["Si", 0.9995, 0.8329, 0.054], ["Si", 0.9992, 0.3333, 0.0548], ["C", 0.1667, 0.5, 0.0679], ["C", 0.3333, 0.8333, 0.0679], ["C", 0.1667, 1.0, 0.0679], ["C", 0.3333, 0.3333, 0.0679], ["C", 0.5, 0.6667, 0.0679], ["C", 0.5, 0.1667, 0.0679], ["C", 0.6667, 0.5, 0.0679], ["C", 0.8333, 0.8333, 0.0679], ["C", 0.6667, 1.0, 0.0679], ["C", 0.8333, 0.3333, 0.0679], ["C", 0.0, 0.6667, 0.0679], ["C", 0.0, 0.1667, 0.0679], ["Si", 0.1667, 0.5, 0.1088], ["Si", 0.3333, 0.8333, 0.1088], ["Si", 0.1667, 1.0, 0.1088], ["Si", 0.3333, 0.3333, 0.1088], ["Si", 0.5, 0.6667, 0.1088], ["Si", 0.5, 0.1667, 0.1088], ["Si", 0.6667, 0.5, 0.1088], ["Si", 0.8333, 0.8333, 0.1088], ["Si", 0.6667, 1.0, 0.1088], ["Si", 0.8333, 0.3333, 0.1088], ["Si", 0.0, 0.6667, 0.1088], ["Si", 0.0, 0.1667, 0.1088], ["C", 0.1667, 0.6667, 0.1224], ["C", 0.3333, 0.0, 0.1224], ["C", 0.1667, 0.1667, 0.1224], ["C", 0.3333, 0.5, 0.1224], ["C", 0.5, 0.8333, 0.1224], ["C", 0.5, 0.3333, 0.1224], ["C", 0.6667, 0.6667, 0.1224], ["C", 0.8333, 0.0, 0.1224], ["C", 0.6667, 0.1667, 0.1224], ["C", 0.8333, 0.5, 0.1224], ["C", 0.0, 0.8333, 0.1224], ["C", 0.0, 0.3333, 0.1224], ["Si", 0.1667, 0.6667, 0.1632], ["Si", 0.3333, 0.0, 0.1632], ["Si", 0.1667, 0.1667, 0.1632], ["Si", 0.3333, 0.5, 0.1632], ["Si", 0.5, 0.8333, 0.1632], ["Si", 0.5, 0.3333, 0.1632], ["Si", 0.6667, 0.6667, 0.1632], ["Si", 0.8333, 0.0, 0.1632], ["Si", 0.6667, 0.1667, 0.1632], ["Si", 0.8333, 0.5, 0.1632], ["Si", 0.0, 0.8333, 0.1632], ["Si", 0.0, 0.3333, 0.1632], ["C", 1.0, 0.5, 0.1766], ["C", 0.1667, 0.8333, 0.1766], ["C", 0.0, 0.0, 0.1766], ["C", 0.1667, 0.3333, 0.1766], ["C", 0.3333, 0.6667, 0.1766], ["C", 0.3333, 0.1667, 0.1766], ["C", 0.5, 0.5, 0.1766], ["C", 0.6667, 0.8333, 0.1766], ["C", 0.5, 1.0, 0.1766], ["C", 0.6667, 0.3333, 0.1766], ["C", 0.8333, 0.6667, 0.1766], ["C", 0.8333, 0.1667, 0.1766], ["Si", 1.0, 0.5, 0.2175], ["Si", 0.1667, 0.8333, 0.2175], ["Si", 0.0, 0.0, 0.2175], ["Si", 0.1667, 0.3333, 0.2175], ["Si", 0.3333, 0.6667, 0.2175], ["Si", 0.3333, 0.1667, 0.2175], ["Si", 0.5, 0.5, 0.2175], ["Si", 0.6667, 0.8333, 0.2175], ["Si", 0.5, 1.0, 0.2175], ["Si", 0.6667, 0.3333, 0.2175], ["Si", 0.8333, 0.6667, 0.2175], ["Si", 0.8333, 0.1667, 0.2175], ["C", 0.1667, 0.6667, 0.2311], ["C", 0.3333, 0.0, 0.2311], ["C", 0.1667, 0.1667, 0.2311], ["C", 0.3333, 0.5, 0.2311], ["C", 0.5, 0.8333, 0.2311], ["C", 0.5, 0.3333, 0.2311], ["C", 0.6667, 0.6667, 0.2311], ["C", 0.8333, 0.0, 0.2311], ["C", 0.6667, 0.1667, 0.2311], ["C", 0.8333, 0.5, 0.2311], ["C", 0.0, 0.8333, 0.2311], ["C", 0.0, 0.3333, 0.2311], ["H", 0.1667, 0.6667, 0.2543], ["H", 0.3333, 0.0, 0.2543], ["H", 0.1667, 0.1667, 0.2543], ["H", 0.3333, 0.5, 0.2543], ["H", 0.5, 0.8333, 0.2543], ["H", 0.5, 0.3333, 0.2543], ["H", 0.6667, 0.6667, 0.2543], ["H", 0.8333, 0.0, 0.2543], ["H", 0.6667, 0.1667, 0.2543], ["H", 0.8333, 0.5, 0.2543], ["H", 0.0, 0.8333, 0.2543], ["H", 0.0, 0.3333, 0.2543], ["Si", 0.1261, 0.8704, 0.6962], ["Sc", 0.5776, 0.6324, 0.8287], ["Sc", 0.9405, 0.5931, 0.8794], ["O", 0.3294, 0.1473, 0.9641], ["O", 0.8421, 0.1703, 0.9652], ["Sc", 0.8677, 0.1683, 0.6976], ["Si", 0.4915, 0.2568, 0.8321], ["O", 0.3172, 0.2104, 0.8339], ["Sc", 0.7158, 0.9212, 0.7819], ["N", 0.7795, 0.8857, 0.9039], ["O", 0.0323, 0.1613, 0.7331], ["O", 0.1689, 0.9972, 0.6719], ["O", 0.3886, 0.8705, 0.8797], ["N", 0.062, 0.9589, 0.8181], ["Si", 0.6229, 0.7172, 0.8989], ["O", 0.802, 0.6566, 0.9651], ["O", 0.7869, 0.9641, 0.7208], ["N", 0.683, 0.8205, 0.6272], ["O", 0.2054, 0.0542, 0.7686], ["O", 0.0179, 0.7068, 0.6778], ["O", 0.5238, 0.0125, 0.9633], ["Si", 0.4448, 0.0356, 0.8861], ["O", 0.1212, 0.6079, 0.8948], ["O", 0.318, 0.5443, 0.6794], ["O", 0.8117, 0.1637, 0.6276], ["O", 0.5935, 0.2403, 0.7356], ["O", 0.3909, 0.9373, 0.7575], ["O", 0.6113, 0.1098, 0.906], ["O", 0.5144, 0.7457, 0.923], ["Si", 0.6902, 0.2935, 0.7043], ["O", 0.8842, 0.5873, 0.7382], ["Sc", 0.1703, 0.1672, 0.6536], ["Si", 0.0632, 0.9188, 0.7818], ["O", 0.8112, 0.7993, 0.675], ["Si", 0.6756, 0.1732, 0.6426], ["O", 0.6515, 0.5914, 0.9153], ["Si", 0.3407, 0.8236, 0.7307], ["Sc", 0.7663, 0.6639, 0.7662], ["O", 0.0493, 0.1553, 0.8526], ["Sc", 0.0885, 0.6591, 0.9358], ["O", 0.9012, 0.7994, 0.8644], ["Si", 0.4882, 0.6305, 0.7501], ["N", 0.988, 0.7556, 0.9145], ["N", 0.6797, 0.4311, 0.689], ["O", 0.0409, 0.7527, 0.7786], ["Sc", 0.2628, 0.3808, 0.7051], ["N", 0.6816, 0.1675, 0.6791], ["Sc", 0.5056, 0.1711, 0.942], ["N", 0.5343, 0.1744, 0.8609], ["N", 0.596, 0.4419, 0.834], ["O", 0.0676, 0.2765, 0.6791], ["Sc", 0.4144, 0.1221, 0.7633], ["O", 0.3285, 0.6506, 0.6269], ["O", 0.8981, 0.5269, 0.838], ["Sc", 0.81, 0.6435, 0.7006], ["Sc", 0.9441, 0.1235, 0.8902], ["Sc", 0.0364, 0.2867, 0.7682], ["N", 0.6443, 0.6698, 0.7275], ["Sc", 0.3319, 0.97, 0.6544], ["O", 0.3302, 0.6615, 0.9653], ["Si", 0.9926, 0.3183, 0.951], ["O", 0.8014, 0.6939, 0.8159], ["O", 0.5797, 0.8339, 0.6813], ["N", 0.4982, 0.5287, 0.9628], ["N", 0.9953, 0.4732, 0.9615], ["N", 0.4779, 0.7759, 0.7343], ["Sc", 0.6755, 0.968, 0.9388], ["Sc", 0.1529, 0.9881, 0.9383], ["Sc", 0.4975, 0.6838, 0.6518], ["O", 0.5218, 0.018, 0.6287], ["O", 0.296, 0.5092, 0.9181], ["Si", 0.9484, 0.9782, 0.7338], ["O", 0.9797, 0.9851, 0.6283], ["Si", 0.148, 0.1427, 0.8265], ["N", 0.6431, 0.3706, 0.9593], ["O", 0.8086, 0.1861, 0.8642], ["N", 0.5219, 0.6666, 0.8687], ["Si", 0.89, 0.8587, 0.8319], ["O", 0.7818, 0.3965, 0.8917], ["N", 0.8248, 0.1665, 0.7832], ["O", 0.1349, 0.3198, 0.9656], ["O", 0.5067, 0.5068, 0.6286], ["O", 0.1056, 0.2333, 0.8031], ["N", 0.0103, 0.8789, 0.719], ["Si", 0.4042, 0.5942, 0.9438], ["O", 0.6778, 0.8502, 0.9676], ["Si", 0.0312, 0.6236, 0.7565], ["N", 0.6523, 0.3066, 0.629], ["Si", 0.6538, 0.5336, 0.9487], ["O", 0.0141, 0.9993, 0.9645], ["Sc", 0.3364, 0.6618, 0.8874], ["O", 0.0582, 0.0269, 0.9028], ["N", 0.9, 0.9046, 0.7682], ["Si", 0.7015, 0.2374, 0.8789], ["Si", 0.0137, 0.6808, 0.6419], ["O", 0.3504, 0.063, 0.9104], ["N", 0.0091, 0.5239, 0.6313], ["O", 0.5158, 0.1988, 0.8008], ["O", 0.3421, 0.2917, 0.6796], ["Sc", 0.1536, 0.4709, 0.6511], ["Sc", 0.7712, 0.3186, 0.7651], ["O", 0.0, 0.4662, 0.7698], ["Si", 0.8305, 0.8243, 0.641], ["N", 0.8633, 0.6882, 0.6285], ["Sc", 0.5342, 0.369, 0.6553], ["N", 0.7781, 0.925, 0.8243], ["O", 0.1701, 0.8318, 0.964], ["O", 0.1829, 0.6806, 0.7399], ["O", 0.8426, 0.3099, 0.7213], ["N", 0.2945, 0.8848, 0.6998], ["O", 0.9686, 0.2663, 0.918], ["N", 0.5734, 0.6763, 0.7833], ["N", 0.1725, 0.8244, 0.6288], ["O", 0.7568, 0.4796, 0.7864], ["Sc", 0.8817, 0.1508, 0.8259], ["O", 0.3421, 0.4732, 0.7448], ["Si", 0.9269, 0.8571, 0.8991], ["Si", 0.7658, 0.5186, 0.8206], ["Si", 0.6251, 0.8108, 0.7125], ["O", 0.3356, 0.1618, 0.6289], ["O", 0.1724, 0.3268, 0.6262]]}, "definitions": "The barrier for holes is the channel's valence edge less the insulator's, and that for electrons is the insulator's conduction edge less the channel's. By our own rule, the glass's valence edge passes over one filled level for every 20 anions, which in oxides usually puts it 0.2 to 0.7 eV under the highest, and with nitrogen can put it further. Its conduction edge passes over up to as many empty levels that are spread over fewer than ten atoms.", "run_times": ["r²SCAN and HSE06 on the channel's crystal (8 atoms): 8 s on 16 vCPUs (Intel Xeon).", "melt, quench and vibrations of the glass with PET-MAD, 6 runs (116 atoms): 2,148 to 4,333 s each on 4 vCPUs (AMD EPYC).", "r²SCAN relaxation of the glass in the DFT code, 6 runs (116 atoms): 137 to 401 s each on 16 vCPUs (AMD EPYC, Intel Xeon).", "levels of the glass in the DFT code, once with HSE06 and twice with dielectric-dependent PBE0, 6 runs (116 atoms): 233 to 393 s each on 16 vCPUs (AMD EPYC, Intel Xeon).", "melt and quench of the insulator on the channel with PET-MAD, 10 runs (289 atoms): 1,191 to 6,418 s each on 16 vCPUs (AMD EPYC, Intel Xeon).", "r²SCAN relaxation of the stack in the DFT code, 10 runs (385 atoms): 207 to 431 s each on 16 vCPUs (Intel Xeon)."]}